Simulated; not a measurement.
{"formula": "UGeO4", "space_group": "I4_1/a", "property": "relaxed structure and formation energy", "method": {"name": "r²SCAN+U (U = 1 eV on uranium)", "program": "dft", "known_error": "On oxides and halides of Ce and uranium in our tests, it missed measured formation enthalpies by 0.04 eV per atom on average."}, "notes": ["A learned potential took the relaxation's first steps, and DFT finished it. No distortion of lower symmetry was looked for, except any that an order of spins or orbitals brings, so the crystal may be unstable against one.", "The values with spin–orbit coupling rest on a further run, with no atom moved and the spins started along c. All the others leave it out.", "The hull is built from a list of measured and predicted phases of these elements, in the same method. Most of those were relaxed by a learned potential and then loosely by DFT, which in a few left the potential's cell as it was.", "The energies of the metals with a U, and of O₂, F₂ and Cl₂, each have a shift that is fitted to measured formation enthalpies.", "The moments on uranium are the spins alone, without the orbital moment, which opposes the spin and is usually as large or larger. The real moments on uranium, and their order, may be quite different, or they may vanish.", "Uranium has no stable isotope, so this crystal is radioactive.", "Its gap is called direct or indirect in the zone of the magnetic cell, which is twice as large as the crystal's primitive cell and folds its bands.", "The formation energy isn't corrected for spin–orbit coupling.", "In our tests on UO₂, CeO₂ and CeF₃, the gap in r²SCAN+U was about 1 to 3 eV too narrow (against the measured gaps in Chen and Kaltsoyannis, J. Phys. Chem. C 126, 11426, 2022; Lukens et al., Chemical Science, 2023; and Itoh et al., Journal of Luminescence, 2009).", "With spin–orbit coupling a gap in r²SCAN+U is usually too narrow, so it needn't be nearer the real one than the gap without.", "r²SCAN+U can choose the wrong magnetic order, or give one to a crystal that really has none."], "caution": "Some of these results are doubtful; see the notes after them.", "structure": {"origin_choice": 2, "cell": {"a": 5.095, "c": 11.318}, "sites": [["U", "4a", 0, 0.25, 0.125], ["Ge", "4b", 0, 0.25, 0.625], ["O", "16f", 0.157, 0.0057, 0.2962]], "relaxed_in": "r²SCAN+U (U = 1 eV on uranium)", "before_relaxation": {"source": "a calculated one from the Materials Project", "space_group": "I4_1/a", "origin_choice": 2, "cell": {"a": 5.139, "c": 11.175}, "sites": [["U", "4a", 0, 0.25, 0.125], ["Ge", "4b", 0, 0.25, 0.625], ["O", "16f", 0.1581, 0.007, 0.2937]]}}, "values": {"formation_energy_eV_per_atom": -2.798, "energy_above_hull_meV_per_atom": 9, "band_gap_eV": 1.61, "gap_is_direct": true, "least_direct_gap_eV": 1.61, "density_g_per_cm3": 8.47, "volume_Å3_per_atom": 12.24, "magnetic_order": "antiferromagnetic", "kind_of_order_is_decided_in_this_method": true, "net_moment_μB_per_formula_unit": 0.0, "band_gap_with_spin_orbit_eV": 1.44, "dimensions_of_bonding": 3, "is_polar": false, "nearest_neighbours_Å": {"Ge–O": 1.77, "U–O": 2.32}, "neighbours": {"U": "8 O (4 at 2.32 and 4 at 2.44 Å) [UO₈ triangular dodecahedron]", "Ge": "4 O at 1.77 Å [GeO₄ tetrahedron, angles 105 to 119°]", "O": "1 Ge at 1.77 Å and 2 U at 2.32 and 2.44 Å"}, "shortest_distances_of_other_pairs_Å": {"U–Ge": 3.6, "U–U": 3.81, "Ge–Ge": 3.81}, "lowest_mixture_of_other_formulas": [{"formula": "GeO2", "space_group": "P4_2/mnm", "share_of_atoms": 0.5, "formation_energy_eV_per_atom": -1.917, "structure_is_from": "the Materials Project"}, {"formula": "UO2", "space_group": "Cmce", "share_of_atoms": 0.5, "formation_energy_eV_per_atom": -3.696, "structure_is_from": "our own calculations"}], "energy_above_that_mixture_meV_per_atom": 9}, "measured": ["Measured: volume 12.09 Å³/atom (diffraction)."], "notes_on_the_results": {"notes": ["Through its 8 O, U shares edges with 4 U, and corners with 8 Ge. Through its 4 O, Ge shares corners with 8 U.", "The formation energy is relative to uranium's fitted energy, diamond Ge and O₂'s fitted energy.", "Another structure of this formula, one built by analogy with a form of ThGeO₄, in space group I4_1/amd, lies 4 meV per atom below the crystal, which counts as a tie, and its volume is about 12% larger.", "The relaxed crystal is itself among the listed phases, one from the Materials Project, and the Materials Project or the COD lists a sample in its space group.", "An order of the f orbitals strains the crystal by up to 0.5% and shifts atoms by up to 0.04 Å, which is averaged out in the structure that is given. Before that averaging, half of U has 8 O at 2.30 to 2.49 Å and half has 8 O at 2.29 to 2.48 Å.", "Occupations of the f shells' natural orbitals, out of 1 for each spin, with U = 1 eV on uranium: U, majority 0.99 × 2, 0.09 × 2, 0.07, 0.05, 0.04 and minority 0.08, 0.06, 0.05 × 2, 0.04 × 2, 0.02. These 5f orbitals are found without spin–orbit coupling, which would mix them, so the real states are combinations of them.", "The electrons with a U may settle in several states, and this is the lowest that a search found in this cell. The orbitals with a U have less symmetry than the starting structure, and the atoms were free to follow."]}, "run_times": {"relaxation_and_ground_state": ["r²SCAN+U single point, 14 runs: from 20 s (12 atoms, 75 k-points, light settings) to 3.0 min (24 atoms, 18 k-points, spin-polarised, light settings) on 4 vCPUs (AMD EPYC), summing to 15 min.", "r²SCAN+U single point, 9 runs (spin-polarised): from 37 s (24 atoms, 32 k-points, light settings) to 2.4 min (12 atoms, 75 k-points) on 16 vCPUs (AMD EPYC), summing to 8.5 min.", "r²SCAN+U search for the lowest filling of the orbitals, 4 runs (spin-polarised, light settings): from 82 s (12 atoms, 3×3×3 k-mesh) to 3.9 min (12 atoms, 16 k-points) on 4 vCPUs (AMD EPYC), summing to 10 min.", "r²SCAN+U relaxation, 6 runs (spin-polarised): from 2.5 min (12 atoms, 75 k-points, 7 steps) to 25 min (24 atoms, 128 k-points, 14 steps) on 16 vCPUs (AMD EPYC), summing to 44 min.", "r²SCAN+U single point, with its SCF unconverged (12 atoms, 75 k-points, spin-polarised): 3.4 min on 4 vCPUs (AMD EPYC).", "r²SCAN+U single point with band energies, 3 runs (24 atoms, spin-polarised): from 44 s (24 k-points, bands at 14 k-points) to 2.8 min (128 k-points, bands at 115 k-points) on 16 vCPUs (AMD EPYC), summing to 5.5 min.", "r²SCAN+U+SOC single point with band energies, 2 runs (24 atoms, 24 k-points): 5.8 min (bands at 14 k-points) and 37 min (with a search for the band edges over many further k-points) on 16 vCPUs.", "Together these used 29 vCPU-hours."]}}